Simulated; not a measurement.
{"formula": "Pd6Cu5Ge", "space_group": "Immm", "property": "orbital make-up of the electronic states", "method": {"name": "r²SCAN, with Löwdin's projections of the states", "program": "our DFT code", "known_error": "In our tests on 61 crystals, our DFT code and VASP agreed within 0.05 eV on a centre and 1 point on a share nine times in ten, but another choice of orbitals often changes a share by 10 to 60% of itself, and typically moves a centre by 0.1 eV, or by 0.3 for an early metal's d and 0.7 for a metal's p."}, "notes": ["Our DFT code projects the states on free atoms' orbitals, made orthogonal by Löwdin's method, and our own script averages over energy, so counts and shares are approximate.", "A shell's centre is the mean energy of the middle 80% of its filled states, over all its element's atoms, and its marks are the means around their 10% and 90% points. Its count includes its share of the bonds, so a formally empty shell has one too.", "Energies are from the Fermi level, and states are counted down to −12 eV, or −17 for Ge 4s and Ge 4p. A shell may have gaps between its marks, so its centre is a mean and needn't be a level. Weight in a distant band can pull a mark far out, and the centre too.", "Densities of states are of both spins, and are converged to about 5%, except beside narrow peaks and in dips. Those at the Fermi level are averaged over about 0.1 eV, so beside a steep edge they take in its tail.", "The rest of the states lies in shells that aren't named, such as most elements' outer s, or in no orbital, as between the atoms. Most metals' empty p shells aren't projected on, so their neighbours' counts and shares take in part of that weight."], "values": {"filled_shells": {"Pd 4d": {"electrons_per_atom": 9.4, "centre_eV": -3.18, "lower_mark_eV": -5.1, "upper_mark_eV": -1.2}, "Cu 3d": {"electrons_per_atom": 9.8, "centre_eV": -2.27, "lower_mark_eV": -4.1, "upper_mark_eV": -1.2}, "Ge 4s": {"electrons_per_atom": 1.4, "centre_eV": -9.66, "lower_mark_eV": -10.9, "upper_mark_eV": -2.6}, "Ge 4p": {"electrons_per_atom": 2.7, "centre_eV": -4.75, "lower_mark_eV": -6.6, "upper_mark_eV": -1.2}}, "states_at_the_fermi_level_per_eV_per_atom": 0.23, "mean_states_per_eV_per_atom_in_ranges_from_the_fermi_level": {"−1.5 to 0 eV": 1.22, "−0.3 to 0 eV": 0.23, "0 to 0.3 eV": 0.28, "0 to 1.5 eV": 0.31}, "shares_at_the_fermi_level_percent": {"Pd 4d": 35, "Cu 3d": 21, "Ge 4p": 14, "Ge 4s": 2, "the rest": 28}, "states_at_the_fermi_level_per_eV_per_atom_of_its_element": {"Pd 4d": 0.16, "Cu 3d": 0.12, "Ge 4s": 0.048, "Ge 4p": 0.39}}, "structure": {"cell": {"a": 4.231, "b": 6, "c": 12.656}, "sites": [["Pd", "4g", 0, 0.2578, 0], ["Pd", "8l", 0, 0.2447, 0.3373], ["Cu", "2b", 0, 0.5, 0.5], ["Cu", "4i", 0, 0, 0.1669], ["Cu", "4j", 0.5, 0, 0.3241], ["Ge", "2c", 0.5, 0.5, 0]], "relaxed_in": "r²SCAN", "starting_structure": "a calculated one from the Alexandria database"}, "ground_state": {"method": "r²SCAN", "program": "our DFT code", "energy_above_hull_meV_per_atom": 0, "magnetic_order": "none"}, "notes_on_the_results": {"notes": ["Within 1.5 eV of the Fermi level the density of states, per eV and atom and averaged over about 0.1 eV, is highest (3.33) at the lower end of that range. Within 1.5 eV of the Fermi level it is lowest (0.22) at −0.10 eV."]}, "run_times": {"this_property": ["Our DFT code, r²SCAN single point with density of states (12 atoms, 9×9×9 k-mesh, 16×16×16 k-mesh for the density of states): 92 s on 16 vCPUs (Intel Xeon)."]}}